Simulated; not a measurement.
{"formula": "Pd4Te3Br4", "space_group": "P-1", "property": "band gap", "method": {"name": "HSE06, without phonons or spin–orbit coupling, but for the values that name the coupling", "program": "dft", "known_error": "In our tests on nine compounds of Pd, Pt or Ir without moments, none an oxide, fluoride or chloride, HSE06 missed the measured gap by 0.3 eV on average, either way."}, "notes": ["HSE06's band edges were sought on its k-mesh, at points where the ground state's bands lie at or near their edges, and where its own levels pointed to a narrower gap. So a place that symmetry doesn't fix is usually taken from those bands, and is only rough.", "The change that spin–orbit coupling makes to the gap is from HSE06 made self-consistent with it.", "Coordinates of k are in the reciprocal axes of the conventional cell."], "values": {"band_gap_eV": 1.34, "gap_type": "indirect", "valence_top_at": "zone-boundary point k = (0.5, −0.5, 0)", "conduction_bottom_at": "near k = (0.03, 0.29, 0.56)", "least_direct_gap_eV": 1.49, "least_direct_gap_at": "zone-boundary point k = (0, 0.5, 0)", "band_gap_with_spin_orbit_eV": 1.33, "least_direct_gap_with_spin_orbit_eV": 1.48}, "structure": {"cell": {"a": 8.488, "b": 8.473, "c": 8.669, "alpha": 73.03, "beta": 82.74, "gamma": 88.79}, "sites": [["Pd", "2i", 0.0151, 0.0804, 0.2014], ["Pd", "2i", 0.059, 0.2884, 0.4969], ["Pd", "2i", 0.2829, 0.9184, 0.5111], ["Pd", "2i", 0.4257, 0.3139, 0.1636], ["Te", "2i", 0.1187, 0.3628, 0.1909], ["Te", "2i", 0.3085, 0.0205, 0.2026], ["Te", "2i", 0.352, 0.218, 0.4783], ["Br", "2i", 0.0452, 0.2108, 0.8046], ["Br", "2i", 0.2291, 0.627, 0.5102], ["Br", "2i", 0.2782, 0.832, 0.823], ["Br", "2i", 0.4734, 0.3926, 0.8495]], "relaxed_in": "r²SCAN+rVV10", "starting_structure": "a calculated one from the Materials Project"}, "ground_state": {"method": "r²SCAN+rVV10", "program": "dft", "energy_above_hull_meV_per_atom": 0, "band_gap_eV": 0.73, "band_gap_with_spin_orbit_eV": 0.73, "magnetic_order": "none"}, "run_times": {"this_property": ["HSE06 single point with band energies (22 atoms, 3×3×3 k-mesh, bands at 9 k-points): 53 s on 32 vCPUs (AMD EPYC).", "HSE06 single point with band energies (22 atoms, 8 k-points, bands at 1 k-point): 30 s on 16 vCPUs (AMD EPYC).", "HSE06+SOC single point with band energies (22 atoms, 8 k-points, bands at 1 k-point): 1.8 min on 32 vCPUs (AMD EPYC).", "Together these used 94 vCPU-minutes."]}}